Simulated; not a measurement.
{"step": "the O vacancy + H₂ → 2 H on its cations", "site": "a vacancy of O", "place": "0.3 Å into the orthorhombic HfO₂ from interface 1, orthorhombic HfO₂(100) under amorphous SiO₂", "stack": "orthorhombic HfO₂(100) on amorphous SiO₂", "series": ["the reactions of one O vacancy (at O233, a vacancy of O) in a stack of orthorhombic HfO₂(100) on amorphous SiO₂, by the reagent", "the step the O vacancy + H₂ → 2 H on its cations, at the O vacancy of amorphous SiO₂ in a stack of orthorhombic HfO₂(100) on amorphous SiO₂, by its depth at interface 1, orthorhombic HfO₂(100) under amorphous SiO₂", "the O vacancy + H₂ → 2 H on its cations, at the vacancy that O233 leaves in a stack of orthorhombic HfO₂(100) on amorphous SiO₂, and in stacks of the same bonding, by the share of Zr among Hf and Zr"], "model": "The clean cell has 261 atoms and is 11.3 × 11.3 Å in the plane. It repeats 13 Å of orthorhombic HfO₂ and 13 Å of amorphous SiO₂, with no vacuum. The periodic stack has 13 Å of orthorhombic HfO₂(100), at its own lattice, and 13 Å of amorphous SiO₂, with two abrupt interfaces and no hydrogen. The crystal's longest axis is normal to the interfaces, so it is polarised along them, and not across them. The glass was melted and quenched between the crystal's faces, with springs to keep the crystal whole, on the learned potential NEP89, and then annealed on the learned potential PET-MAD, while a restraint kept the layers from polarising along the normal. This one was chosen from 8 that r²SCAN relaxed, by their energies, gaps, built-in fields and odd coordinations. r²SCAN aged it by keeping whichever of 210 local disturbances lowered it, and relaxed its atoms and its period. It is one model of many possible local structures.", "method": "Plane-wave PAW DFT in our DFT code, with waves that fade out about a cutoff of 510 eV and end at 561, the one k-point (¼, ¼, ¼) and 0.01 eV of Gaussian smearing. A model of springs sketched routes for this step, with its possible partners and the sides from which they meet. PET-MAD and another learned potential followed those, and proposed 4 routes. The meta-GGA r²SCAN took a single point at each one's top, and relaxed the ends of each, with all atoms free in a fixed lattice. It ran a climbing-image nudged elastic band of five inner images on 3 of them, and the one with about the lowest top is given, with a preference for the named bonds and for low ends. The screened hybrid HSE06 then relaxed that route's ends and band again. The values in the double range-separated hybrid HISS are single points on HSE06's structures. The values in r²SCAN+rVV10 and the GGA RPBE are single points on r²SCAN's structures. The periodic images of each stage's fitted dipole are removed by this study's own model of layered dielectrics. Every functional's start, top and end were solved with a search for lower electronic states. This is one step at one site of one model, and another mechanism can be lower. The energies have no vibrations, tunnelling or temperature.", "known_errors": "Against 10 measured activation energies of H₂'s reaction with dangling bonds and of the H's loss, with zero-point terms, HSE06 was 0.35 eV off on average (16% of their size). That missed our marks, but beat predicting no change between like cases. The others' mean misses were: HISS 0.36 eV (17%), r²SCAN 0.39 eV (18%). At the Si and Ge of a channel, its barriers counted from H₂ in the gas were on average 0.33 eV too low (21%), and its energies to free an H atom 0.48 eV too high (18%). Some of the measured barriers count from H₂ dissolved in the oxide, which could move that first error by 0.1 eV (6%) either way. Those are all in Si, SiGe, SiC or SiO₂, and no other material's, passivant's or step's energy was checked. In 162 cases drawn at random, a wider search from another seed found a top over 0.1 eV lower in r²SCAN for 11, by up to 1.05 eV (65% of its barrier). In 124 cases, VASP's r²SCAN barrier on the same structures differed by 0.01 eV on average (0.9%). A site alone was relaxed once from the clean stack's structure, with no search for lower forms. ", "notes": ["In HSE06 and r²SCAN the step between the relaxed ends differs from its name, as Si169–H263 also forms."], "conventions": "The reaction energy is the end's less the start's. Each is this route's own local minimum, with the reactants or the products side by side, and their lowest form can lie well under it. Atoms keep their numbers in the clean stack, but for added ones and the site's own H, which follow those, and z runs across the layers. Each near atom is given in one periodic image, so a bond may cross the cell's edge. An IAO charge is an atom's charge in our DFT code's intrinsic atomic orbitals.", "bonds_in_HSE06": {"broken": ["H262–H263"], "formed": ["Hf44–H262", "Hf46–H263", "Si169–H262", "Si169–H263"]}, "barrier_eV": {"HSE06": 1.43, "HISS": 1.47, "r²SCAN": 1.33, "r²SCAN+rVV10": 1.33, "RPBE": 1.6}, "reverse_barrier_eV": {"HSE06": 1.91, "HISS": 2.05, "r²SCAN": 1.85, "r²SCAN+rVV10": 1.83, "RPBE": 1.82}, "reaction_energy_eV": {"HSE06": -0.48, "HISS": -0.58, "r²SCAN": -0.52, "r²SCAN+rVV10": -0.5, "RPBE": -0.23}, "eV over the neutral site alone and H₂ in the gas": {"start": {"HSE06": 0.21, "HISS": 0.17, "r²SCAN": 0.13, "r²SCAN+rVV10": 0.01, "RPBE": 0.47}, "top": {"HSE06": 1.64, "HISS": 1.64, "r²SCAN": 1.46, "r²SCAN+rVV10": 1.34, "RPBE": 2.07}, "end": {"HSE06": -0.27, "HISS": -0.41, "r²SCAN": -0.39, "r²SCAN+rVV10": -0.49, "RPBE": 0.25}}, "agreement_of_the_functionals": {"spread_of_the_barrier": "0.27 eV, or 19% of HSE06's barrier", "all_give_the_reaction_energy_one_sign": true}, "paths": {"HSE06": {"distance_along_it_angstrom": [0.0, 1.06, 2.01, 3.12, 3.99, 4.98, 5.82], "uncorrected_energy_eV": [0.0, 0.03, 0.17, 0.7, 1.43, 0.02, -0.48], "lengths_angstrom": {"Hf44–H262": [5.85, 5.07, 4.47, 3.67, 2.98, 2.16, 2.05], "Hf46–H263": [3.12, 2.61, 2.33, 2.16, 1.94, 1.99, 2.08], "Si169–H262": [3.28, 2.64, 2.35, 2.01, 1.61, 1.49, 1.53], "Si169–H263": [3.55, 3.22, 3.07, 2.65, 2.36, 1.97, 1.58], "H262–H263": [0.74, 0.75, 0.76, 0.77, 1.11, 1.99, 2.05]}}, "r²SCAN": {"distance_along_it_angstrom": [0.0, 0.63, 1.66, 2.36, 3.6, 4.63, 5.42], "uncorrected_energy_eV": [0.0, 0.01, 0.13, 0.41, 1.33, -0.07, -0.52], "lengths_angstrom": {"Hf44–H262": [5.65, 5.21, 4.52, 4.02, 3.02, 2.17, 2.04], "Hf46–H263": [2.97, 2.67, 2.33, 2.22, 1.94, 1.98, 2.08], "Si169–H262": [3.09, 2.75, 2.35, 2.13, 1.6, 1.49, 1.53], "Si169–H263": [3.42, 3.26, 3.07, 2.83, 2.39, 1.94, 1.58], "H262–H263": [0.74, 0.74, 0.76, 0.76, 1.13, 1.99, 2.05]}}}, "hydrogen's_vibrations_in_r²SCAN": {"moving_atoms_with_all_others_held": ["H262", "H263"], "harmonic_modes_per_cm": {"start": [173, 208, 319, 414, 511, 4408], "top": ["924i", 661, 1099, 1126, 1437, 1928], "end": [744, 943, 1156, 1469, 1761, 2007], "H₂ in the gas": [4437]}, "zero_point_energy_to_add_eV": {"barrier": {"H": 0.013, "D": 0.01}, "top_over_H₂_in_the_gas": {"H": 0.11, "D": 0.08}, "reverse_barrier": {"H": -0.113, "D": -0.08}, "reaction_energy": {"H": 0.127, "D": 0.09}}}, "rates": {"about": "Estimates as (kT/h) exp(−barrier/kT), with any zero-point term above, and with no entropy or tunnelling. They are for atoms that already lie as at that end, so the supply of a reactant isn't in them. A barrier under 0.15 eV has none, nor has a path with no top between its ends, or an end that is held or that lies over a dip. The isotope ratio is from the harmonic partition functions of the modes above. An error of 0.1 eV is a factor of 18 at 125 °C, and of 6 at 400 °C.", "forward at 125 °C": {"log10_per_second": {"HSE06": -5.3, "HISS": -5.9, "r²SCAN": -4.1, "r²SCAN+rVV10": -4.1, "RPBE": -7.5}, "spread_in_decades": 3.4, "rate_over_that_with_D_for_every_moving_H": 2.0}, "forward at 400 °C": {"log10_per_second": {"HSE06": 2.3, "HISS": 2.0, "r²SCAN": 3.1, "r²SCAN+rVV10": 3.1, "RPBE": 1.1}, "spread_in_decades": 2.0, "rate_over_that_with_D_for_every_moving_H": 2.0}, "reverse at 125 °C": {"log10_per_second": {"HSE06": -9.8, "HISS": -11.6, "r²SCAN": -9.1, "r²SCAN+rVV10": -8.8, "RPBE": -8.7}, "spread_in_decades": 2.9, "rate_over_that_with_D_for_every_moving_H": 2.6}, "reverse at 400 °C": {"log10_per_second": {"HSE06": -0.3, "HISS": -1.4, "r²SCAN": 0.1, "r²SCAN+rVV10": 0.3, "RPBE": 0.4}, "spread_in_decades": 1.8, "rate_over_that_with_D_for_every_moving_H": 1.9}}, "electrons_in_HSE06": {"gap of orthorhombic HfO₂, eV": 6.03, "start": {"iao_charges": {"H262": -0.01, "H263": 0.01, "Si169": 1.08, "Hf46": 1.43, "Hf44": 1.49}, "localised orbitals over the valence edge of orthorhombic HfO₂": [{"eV": 1.23, "spin": "both", "filling": 1.0, "largest_shares": {"Si169": 0.39, "Hf46": 0.1, "O214": 0.09, "O254": 0.08}}, {"eV": 5.84, "spin": "both", "filling": 0.0, "largest_shares": {"Hf44": 0.2, "Hf46": 0.18, "Si169": 0.17, "O103": 0.04}}]}, "top": {"iao_charges": {"H262": -0.03, "H263": -0.17, "Si169": 1.31, "Hf46": 1.37, "Hf44": 1.48}, "localised orbitals over the valence edge of orthorhombic HfO₂": [{"eV": 1.99, "spin": "both", "filling": 1.0, "largest_shares": {"H263": 0.3, "H262": 0.17, "Si169": 0.15, "Hf44": 0.06}}, {"eV": 6.02, "spin": "both", "filling": 0.0, "largest_shares": {"Hf44": 0.25, "Hf46": 0.06, "Si169": 0.05, "H262": 0.04}}]}, "end": {"iao_charges": {"H262": -0.21, "H263": -0.24, "Si169": 1.43, "Hf46": 1.47, "Hf44": 1.51}, "localised orbitals over the valence edge of orthorhombic HfO₂": [{"eV": 0.03, "spin": "both", "filling": 1.0, "largest_shares": {"H263": 0.2, "H262": 0.09, "O243": 0.07, "O254": 0.06}}, {"eV": 6.24, "spin": "both", "filling": 0.0, "largest_shares": {"Hf44": 0.21, "H262": 0.05, "O97": 0.03}}]}}, "ends_in_HSE06": {"start": [{"atom": "H262", "bonds_angstrom": {"H263": 0.742}}, {"atom": "H263", "bonds_angstrom": {"H262": 0.742}}, {"atom": "Si169", "bonds_angstrom": {"O254": 1.599, "O214": 1.649, "O242": 1.759, "Hf46": 2.939}, "bond_angles_degrees": [96.5, 99.6, 104.7, 111.8, 111.9, 130.5]}, {"atom": "Hf46", "bonds_angstrom": {"O243": 1.929, "O117": 2.018, "O121": 2.047, "O225": 2.083, "O103": 2.469, "O98": 2.726, "Si169": 2.939}}, {"atom": "Hf44", "bonds_angstrom": {"O97": 2.008, "O250": 2.047, "O126": 2.075, "O103": 2.101, "O119": 2.242, "O242": 2.294}}], "end": [{"atom": "H262", "bonds_angstrom": {"Si169": 1.534, "Hf44": 2.045}, "bond_angles_degrees": [113.1]}, {"atom": "H263", "bonds_angstrom": {"Si169": 1.581, "Hf46": 2.08}, "bond_angles_degrees": [117.0]}, {"atom": "Si169", "bonds_angstrom": {"H262": 1.534, "H263": 1.581, "O254": 1.583, "O214": 1.63, "O242": 1.862}}, {"atom": "Hf46", "bonds_angstrom": {"O243": 1.893, "O121": 2.033, "O117": 2.047, "H263": 2.08, "O225": 2.109, "O98": 2.378, "O103": 2.678}}, {"atom": "Hf44", "bonds_angstrom": {"O97": 2.014, "O250": 2.03, "H262": 2.045, "O126": 2.093, "O103": 2.108, "O119": 2.232, "O242": 2.286}}]}, "near_atoms_in_HSE06_angstrom": {"start": {"H263": [-1.67, 0.11, 0.76], "H262": [-1.41, 0.68, 1.16], "Hf46": [0.1, -0.71, -1.68], "Si169": [1.51, 1.39, -0.17], "O225": [1.05, -2.04, -0.38], "O243": [-1.5, -1.48, -0.91], "O254": [1.15, 1.34, 1.38], "O121": [-0.85, 1.01, -2.25], "O214": [0.88, 2.72, -0.91], "Si162": [1.17, 0.54, 2.77], "O210": [-0.37, 0.34, 3.23], "O232": [-0.75, -2.84, 1.75], "O241": [-2.5, 2.66, -0.22], "O103": [1.91, 0.07, -3.16], "Hf41": [-0.92, 3.08, -1.9], "O117": [0.67, -2.11, -3.01], "O197": [-3.84, 0.07, -0.34], "O242": [3.19, 1.9, -0.23], "O98": [-1.83, -1.28, -3.52], "Hf44": [3.57, 0.39, -1.91], "Hf42": [-3.25, -1.55, -1.78], "O213": [-1.25, 3.8, 2.06], "O126": [3.5, -1.65, -2.28], "O119": [2.96, 2.35, -2.82], "O250": [4.81, -0.37, -0.47], "O211": [-2.42, 1.87, 3.86], "Hf50": [2.51, 4.02, -1.55], "O135": [2.1, 4.63, 0.34], "Hf40": [2.49, -1.67, -4.21], "Si154": [4.42, 2.2, 0.92], "O97": [4.86, 0.77, -3.4]}, "top, those over 0.1 Å from the start": {"H263": [0.0, 0.0, 0.0], "H262": [1.04, 0.18, -0.34], "Hf46": [-0.19, -0.85, -1.73], "Si169": [1.74, 1.6, -0.06], "O225": [0.99, -2.15, -0.51], "O243": [-1.64, -1.73, -0.87], "O254": [1.34, 1.59, 1.47], "Si162": [1.2, 0.66, 2.77], "O210": [-0.38, 0.54, 3.11], "O242": [3.34, 2.14, -0.23], "O98": [-1.75, -1.28, -3.43], "Hf42": [-3.37, -1.6, -1.77], "O250": [4.83, -0.12, -0.44], "Si154": [4.55, 2.35, 0.95]}, "end, those over 0.1 Å from the start": {"H263": [0.08, 0.58, -0.14], "H262": [1.99, 0.1, -0.73], "Hf46": [-0.14, -0.78, -1.7], "Si169": [1.45, 1.38, -0.08], "O243": [-1.62, -1.55, -0.81], "O254": [1.46, 1.44, 1.5], "O214": [0.92, 2.62, -0.99], "O210": [-0.37, 0.48, 3.11], "O98": [-1.72, -1.26, -3.41]}}, "other_routes_in_r²SCAN": ["Its top lies 2.01 eV over the given one's, and in it Si169–H263 also forms.", "Its top lies 0.05 eV over the given one's, and in it Si169–H263 also forms."], "run_times": ["r²SCAN relaxation in our DFT code (261 atoms): 95 s on 16 vCPUs (AMD EPYC).", "r²SCAN single point with a search for lower states in our DFT code (261 atoms): 261 s on 16 vCPUs (AMD EPYC).", "sketches of the reaction's routes from a model of springs: 6 s on 2 vCPUs (AMD EPYC).", "searches for saddles and their ends with a learned potential, and not DFT (262 atoms): 26 s on one shared H100.", "r²SCAN single point in our DFT code, 4 runs (262 atoms): 77 to 138 s each on 16 vCPUs (AMD EPYC, Intel Xeon).", "r²SCAN relaxation of a reaction's end in our DFT code, 8 runs (262 atoms): 169 to 815 s each on 16 vCPUs (AMD EPYC, Intel Xeon).", "search of the reaction's routes with the learned potential PET-MAD (262 atoms): 1,253 s on 16 vCPUs (AMD EPYC).", "r²SCAN elastic band in our DFT code (262 atoms): 15,859 s on 32 vCPUs (Intel Xeon).", "r²SCAN elastic band in our DFT code, 2 runs (262 atoms): 74 to 76 s each on one H100.", "r²SCAN single point with a search for lower states in our DFT code, 4 runs (260 to 262 atoms): 17 to 27 s each on one H100.", "r²SCAN relaxation of a reaction's end in our DFT code (260 atoms): 17 s on one H100.", "HSE06 relaxation in our DFT code (261 atoms): 481 s on 32 vCPUs (AMD EPYC).", "HSE06 single point with a search for lower states in our DFT code (261 atoms): 63 s on one H200.", "HSE06 relaxation of a reaction's end in our DFT code, 3 runs (260 to 262 atoms): 16 to 29 s each on one H100.", "HSE06 elastic band in our DFT code (262 atoms): 156 s on one H100.", "HSE06 single point with a search for lower states in our DFT code, 4 runs (260 to 262 atoms): 59 to 65 s each on one H100.", "HISS single point with a search for lower states in our DFT code, 4 runs (260 to 262 atoms): 77 to 83 s each on one H100.", "HISS single point with a search for lower states in our DFT code (261 atoms): 75 s on one H200.", "RPBE single point with a search for lower states in our DFT code, 5 runs (260 to 262 atoms): 12 to 13 s each on one H100.", "r²SCAN+rVV10 single point with a search for lower states in our DFT code, 5 runs (260 to 262 atoms): 14 to 24 s each on one H100.", "r²SCAN displacements of hydrogen in our DFT code, 3 runs (262 atoms): 670 to 1,267 s each on 16 vCPUs (Intel Xeon)."]}